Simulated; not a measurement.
{"material": "amorphous Ti₅₆Ge₃₁Al₇La₆ oxide", "family": "optical oxide films and glasses", "design": {"base": "Ti", "second": "Ge", "second_percent": 31, "third": "Al", "third_percent": 7, "fourth": "La", "fourth_percent": 6}, "nominal_atomic_percent": {"Al": 2.39, "Ge": 10.56, "La": 2.04, "O": 65.93, "Ti": 19.08}, "method": "One cell of this glass, which learned potentials quenched from the melt and DFT then relaxed. One cell's values scatter about the glass's. Springs kept the hot anions from pairing. So fast a quench leaves more disorder than a real glass has, and the composition may really crystallise or unmix. VASP then calculated the cells in r²SCAN+rVV10 at one k-point, without spin. A cell counts as relaxed if no force is over 0.15 eV/Å. A learned potential proposes how the ions follow a strain or a field, and directions in which it slides are pinned. That can leave one cell's modulus a fifth too high. The moduli are Voigt's averages, an upper bound. Neighbours are counted within 1.32 times the cation's usual distance to its three nearest anions, and their means are over the cations. The mean bond length averages each kind of bond's median. The formation energy is from the elements' crystals and molecules, whose runs had their own cutoff and k-meshes, with no correction. The electrons' responses are plain r²SCAN's. The spectrum is of independent electrons on a finer mesh, with the empty bands raised by HSE06's shift. Tauc's line is fitted where α is 30,000 to 200,000 per cm, and no gap is given where it ends well below the cells' lowest transitions. The index is at 633 nm, from ε∞ in a finite field, with that spectrum's dispersion.", "check_against_measurements": {"summary": "Against measurements on dense films and bulk glasses of oxides and oxynitrides, this method's mean error, and its root-mean-square error in a change, were: density 1% low and 5% (45 cases); Young's modulus 18% low and 21% (29 cases); index 1% high and 3% (34 cases); dielectric constant κ 3% low and 37% (76 cases); Tauc gap 13% low and 23% (31 cases, and 1 with no value). Over amorphous materials of all sorts, they were 1% high and 2% for 50 bond lengths, and 1% high and 13% for 53 coordination numbers. No formation energy or thermal conductivity was compared.", "properties": {"density": {"bar": "met", "least_change_taken_as_resolved": "12%"}, "Young's modulus": {"bar": "missed, with an error in a change of 21% (23% among films), against a bar of 11% and 64% for predicting no change", "least_change_taken_as_resolved": "26%"}, "refractive index": {"bar": "missed, with an error in a change of 4.1% among films, against a bar of 3.5% and 19% for predicting no change", "least_change_taken_as_resolved": "7%"}, "dielectric constant κ": {"bar": "missed, with an error in a change of 37% (45% among films), against a bar of 15% and 90% for predicting no change", "least_change_taken_as_resolved": "57%"}, "Tauc gap": {"bar": "missed, with an error in a change of 23%, against a bar of 9% and 39% for predicting no change", "least_change_taken_as_resolved": "26%"}, "mean bond length": {"bar": "missed, with an error in a change of 2.7% among films, against a bar of 2% and 22% for predicting no change", "least_change_taken_as_resolved": "4%"}, "mean coordination number": {"bar": "missed, with an error in a change of 13% (15% among films), against a bar of 10% and 69% for predicting no change", "least_change_taken_as_resolved": "17%"}}}, "atoms_in_the_cell": {"Al": 4, "Ge": 10, "La": 2, "O": 67, "Ti": 19}, "density_g_per_cm3": 4.123, "youngs_modulus_gpa": 90.467, "mean_coordination": 5.314, "mean_bond_length_angstrom": 1.943, "formation_energy_ev_per_atom": -2.842, "static_dielectric_constant": 16.376, "refractive_index": 2.093, "tauc_gap_ev": 4.296, "bulk_modulus_gpa": 72.117, "shear_modulus_gpa": 35.039, "electronic_dielectric_constant": 4.189, "hse06_gap_between_levels_at_gamma_ev": 4.168, "failures": [], "structure_from_the_learned_potential": {"cubic_cell_side_angstrom": 10.756, "positions_angstrom": {"Al": [[10.507, 0.156, 8.296], [8.116, 6.393, 0.075], [4.825, 10.109, 3.064], [2.733, 8.066, 4.64]], "Ge": [[7.882, 10.61, 6.355], [6.999, 5.124, 8.401], [6.547, 1.946, 4.284], [4.614, 4.169, 2.563], [10.453, 10.489, 2.915], [7.697, 8.711, 2.429], [4.331, 8.07, 0.628], [5.445, 6.949, 3.399], [7.173, 5.082, 4.777], [4.627, 1.432, 9.875]], "La": [[5.127, 7.334, 7.125], [10.216, 7.322, 4.723]], "O": [[8.171, 2.423, 0.483], [1.308, 0.101, 7.483], [6.978, 3.351, 5.426], [3.458, 1.609, 0.37], [5.013, 2.865, 8.949], [5.614, 3.899, 1.128], [0.428, 7.618, 0.368], [0.372, 3.516, 3.692], [2.24, 10.082, 10.321], [8.789, 3.5, 3.084], [3.938, 9.276, 7.139], [1.876, 8.057, 8.383], [6.039, 0.739, 10.647], [6.727, 5.813, 9.955], [8.746, 5.598, 5.078], [10.207, 2.862, 5.894], [8.695, 10.575, 0.397], [8.6, 5.06, 1.067], [8.099, 7.997, 0.868], [5.437, 4.772, 7.539], [3.33, 0.118, 5.479], [9.29, 9.167, 3.115], [4.066, 9.619, 1.451], [6.303, 9.682, 6.291], [1.091, 9.906, 2.113], [2.717, 3.85, 10.022], [4.156, 0.366, 8.57], [10.278, 6.301, 2.586], [7.147, 7.63, 3.642], [1.177, 1.538, 1.168], [2.036, 2.165, 5.162], [1.378, 4.972, 1.613], [3.017, 7.006, 6.003], [6.609, 10.096, 2.327], [6.82, 2.003, 2.539], [8.039, 1.023, 4.851], [4.623, 2.115, 6.301], [10.189, 9.27, 8.958], [0.856, 5.531, 5.646], [9.575, 1.149, 2.36], [4.127, 5.772, 3.075], [9.126, 7.096, 9.546], [3.084, 3.31, 2.344], [10.661, 3.502, 0.605], [4.966, 3.039, 3.942], [2.99, 7.021, 0.804], [6.635, 4.927, 3.091], [7.509, 6.508, 7.398], [10.431, 7.226, 7.207], [1.409, 9.15, 5.195], [7.583, 9.035, 8.755], [1.724, 7.394, 3.39], [5.79, 6.184, 5.104], [3.445, 6.024, 8.381], [0.018, 0.565, 4.464], [0.858, 5.743, 8.863], [2.291, 4.157, 7.11], [9.222, 0.49, 7.222], [4.472, 8.439, 9.668], [3.441, 0.574, 2.966], [7.678, 3.574, 8.118], [10.495, 1.297, 9.598], [5.436, 0.551, 4.439], [4.416, 8.478, 3.942], [8.71, 8.935, 6.108], [5.659, 7.439, 1.602], [6.655, 1.056, 7.306]], "Ti": [[2.453, 0.106, 1.184], [10.098, 1.793, 0.452], [0.994, 3.723, 5.574], [3.58, 4.266, 8.446], [4.879, 0.105, 6.691], [0.377, 7.363, 9.343], [1.501, 0.118, 5.716], [8.712, 9.075, 10.065], [7.387, 3.767, 1.656], [2.012, 3.259, 0.825], [7.325, 0.853, 1.09], [10.284, 4.587, 2.221], [3.639, 1.734, 4.418], [3.061, 9.394, 8.821], [9.735, 2.305, 4.204], [1.427, 6.802, 1.705], [1.802, 6.167, 7.242], [8.805, 7.85, 7.596], [6.127, 2.781, 7.277]]}}, "structure_relaxed_by_dft": {"cubic_cell_side_angstrom": 10.76, "positions_angstrom": {"Al": [[10.529, 0.152, 8.303], [8.119, 6.408, 0.077], [4.818, 10.125, 3.06], [2.732, 8.077, 4.65]], "Ge": [[7.897, 10.615, 6.346], [7.015, 5.124, 8.406], [6.541, 1.935, 4.281], [4.629, 4.174, 2.559], [10.454, 10.502, 2.917], [7.696, 8.721, 2.432], [4.332, 8.08, 0.616], [5.435, 6.963, 3.407], [7.171, 5.076, 4.783], [4.629, 1.432, 9.878]], "La": [[5.126, 7.331, 7.149], [10.21, 7.335, 4.738]], "O": [[8.181, 2.423, 0.488], [1.338, 0.069, 7.513], [6.967, 3.346, 5.432], [3.456, 1.599, 0.367], [5.028, 2.867, 8.953], [5.627, 3.894, 1.111], [0.396, 7.628, 0.379], [0.39, 3.512, 3.687], [2.239, 10.079, 10.327], [8.801, 3.513, 3.077], [3.93, 9.27, 7.135], [1.873, 8.045, 8.385], [6.049, 0.737, 10.641], [6.734, 5.81, 9.967], [8.746, 5.597, 5.092], [10.214, 2.876, 5.889], [8.714, 10.582, 0.423], [8.61, 5.071, 1.063], [8.111, 8.005, 0.872], [5.454, 4.771, 7.541], [3.324, 0.114, 5.498], [9.288, 9.182, 3.132], [4.063, 9.633, 1.448], [6.3, 9.682, 6.309], [1.091, 9.901, 2.121], [2.709, 3.842, 10.005], [4.158, 0.365, 8.567], [10.277, 6.303, 2.61], [7.144, 7.632, 3.643], [1.174, 1.54, 1.166], [2.037, 2.158, 5.179], [1.359, 4.997, 1.589], [3.011, 7.009, 6.01], [6.604, 10.107, 2.323], [6.831, 2.003, 2.537], [8.035, 1.012, 4.847], [4.64, 2.096, 6.307], [10.211, 9.279, 8.975], [0.841, 5.532, 5.684], [9.588, 1.172, 2.362], [4.126, 5.774, 3.074], [9.132, 7.108, 9.552], [3.083, 3.343, 2.301], [10.667, 3.509, 0.587], [4.955, 3.019, 3.929], [2.973, 7.046, 0.8], [6.632, 4.897, 3.093], [7.506, 6.521, 7.412], [10.421, 7.25, 7.215], [1.407, 9.158, 5.204], [7.599, 9.061, 8.776], [1.724, 7.389, 3.411], [5.788, 6.187, 5.111], [3.452, 6.016, 8.397], [0.024, 0.574, 4.465], [0.857, 5.743, 8.864], [2.303, 4.142, 7.114], [9.273, 0.469, 7.191], [4.456, 8.454, 9.654], [3.428, 0.585, 2.976], [7.697, 3.569, 8.118], [10.5, 1.297, 9.596], [5.43, 0.535, 4.435], [4.404, 8.491, 3.942], [8.697, 8.928, 6.1], [5.656, 7.445, 1.599], [6.679, 1.05, 7.315]], "Ti": [[2.454, 0.102, 1.187], [10.108, 1.802, 0.449], [0.994, 3.732, 5.584], [3.59, 4.25, 8.442], [4.886, 0.092, 6.694], [0.379, 7.367, 9.357], [1.497, 0.116, 5.732], [8.737, 9.091, 10.084], [7.395, 3.769, 1.64], [2.008, 3.266, 0.812], [7.325, 0.85, 1.09], [10.285, 4.599, 2.208], [3.639, 1.725, 4.445], [3.04, 9.416, 8.807], [9.758, 2.32, 4.183], [1.419, 6.822, 1.714], [1.818, 6.166, 7.262], [8.797, 7.865, 7.606], [6.159, 2.772, 7.281]]}}, "run_times": ["melt and quench on the learned potential PET-MAD-S 1.6 (with VASP's single points, to correct its pressure), 6 runs (97 to 102 atoms): 7,145 to 12,545 s each on 4 vCPUs (AMD EPYC).", "r²SCAN+rVV10 relaxation in VASP, 6 runs (97 to 102 atoms): 611 to 2,698 s each on 16 vCPUs (AMD EPYC, Intel Xeon).", "r²SCAN response to a field in VASP, 4 runs (97 to 102 atoms): 2,455 to 3,629 s each on 16 vCPUs (AMD EPYC).", "r²SCAN+rVV10 force constants in VASP, 4 runs (97 to 102 atoms): 1,290 to 2,768 s each on 16 vCPUs (AMD EPYC, Intel Xeon).", "r²SCAN+rVV10 elastic constants in VASP, 6 runs (97 to 102 atoms): 2,533 to 3,428 s each on 16 vCPUs (AMD EPYC, Intel Xeon).", "HSE06 levels in VASP, 4 runs (97 to 102 atoms): 399 to 564 s each on 16 vCPUs (AMD EPYC).", "r²SCAN optical spectrum in VASP, 4 runs (97 to 102 atoms): 1,094 to 1,670 s each on 16 vCPUs (AMD EPYC)."]}